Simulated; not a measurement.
{"formula": "CrTiO3", "space_group": "P1", "property": "band gap and magnetic moments under pressure", "method": {"name": "r²SCAN+U (U = 1 eV on Cr and 1.4 eV on Ti), from cells of slightly less and more volume with the shape and atoms relaxed, at 0 K", "program": "dft", "known_error": "In our tests of r²SCAN on nine mostly stiff crystals without moments, the gap's dE/d ln V was on average 1.0 eV from the measured one and its dE/dP 7 meV per GPa, though a soft crystal's error per GPa can be many times that, and those tests say nothing of a magnet's slopes."}, "notes": ["The remaining notes are on the crystal's structure and ground state.", "The crystal's structure is within 0.1 Å of space group P-1.", "In our tests on oxides, the gap in r²SCAN with a U missed measured ones by 0.5 eV on average, and was about as often too wide as too narrow.", "r²SCAN+U can choose the wrong magnetic order, or give one to a crystal that really has none.", "With a U, an order of the d orbitals can distort a crystal far more than it really does."], "caution": "The crystal's structure or ground state is in some doubt; see the notes after the results.", "values": {"gap_slope_with_pressure_meV_per_GPa": -9.2, "gap_slope_with_log_volume_eV": 1.96, "least_direct_gap_slope_with_log_volume_eV": 1.35, "log_moment_slope_with_log_volume": 0.32, "hydrostatic_bulk_modulus_GPa": 214}, "structure": {"cell": {"a": 5.044, "b": 5.051, "c": 5.416, "alpha": 63.62, "beta": 63.24, "gamma": 60.21}, "sites": [["Cr", "1a", 0, 0, 0], ["Cr", "1a", 0.3109, 0.3073, 0.0706], ["Ti", "1a", 0.5062, 0.5144, 0.4756], ["Ti", "1a", 0.8122, 0.7907, 0.5949], ["O", "1a", 0.0923, 0.4006, 0.791], ["O", "1a", 0.2106, 0.92, 0.2779], ["O", "1a", 0.3939, 0.7096, 0.7894], ["O", "1a", 0.5988, 0.2077, 0.288], ["O", "1a", 0.7102, 0.1048, 0.7897], ["O", "1a", 0.9134, 0.6061, 0.2704]], "relaxed_in": "r²SCAN+U (U = 1 eV on Cr and 1.4 eV on Ti)", "starting_structure": "a calculated one from the Open Quantum Materials Database"}, "ground_state": {"method": "r²SCAN+U", "program": "dft", "energy_above_hull_meV_per_atom": 23, "band_gap_eV": 1.23, "magnetic_order": "antiferromagnetic"}, "notes_on_the_results": {"notes": ["With 2% less and more volume (steps of 0.02 in ln V), and the shape and atoms relaxed, in the same magnetic order, the pressure changes by +4.46 and −4.10 GPa, which is a bulk modulus of 214 GPa. Each 1% of volume changes a by 0.38%, b by 0.32% and c by 0.35%, and the angles too.", "The r²SCAN+U gap changes by −41 meV when squeezed and by +37 meV when stretched, so dE/d ln V is 1.96 eV and dE/dP is −9.2 meV per GPa.", "The least direct gap changes by −28 meV when squeezed and by +26 meV when stretched, so its dE/d ln V is 1.35 eV and its dE/dP is −6.3 meV per GPa.", "The integral of the spin density's size, which is 0.79 μB per atom, changes by −0.65% when squeezed and by +0.63% when stretched, so d ln m/d ln V is 0.32.", "The remaining notes are on the crystal's structure and ground state.", "The crystal's relaxation began in space group R-3 with 10 atoms in the primitive cell, and didn't keep that symmetry.", "The lowest calculated mixture of competing phases rests on the fitted energy of Cr, with which that metal's compounds are usually off by 0.1 eV for each of its atoms, and seldom by over 0.3. Alloys and other metal-rich compounds of Cr are left out in r²SCAN+U, and one of them might lower the mixture."]}, "run_times": {"this_property": ["r²SCAN+U relaxation in a fixed cell, 9 runs (20 atoms, 210 k-points, spin-polarised): from 60 s (1 step) to 4.6 min (6 steps) on 16 vCPUs (AMD EPYC), summing to 29 min.", "r²SCAN+U single point with band energies, 3 runs (20 atoms, 210 k-points, bands at 90 k-points, spin-polarised): 54 to 71 s each on 16 vCPUs (AMD EPYC), summing to 3.1 min.", "Together these used 8.4 vCPU-hours."]}}